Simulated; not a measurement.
{"formula": "CeAuI5", "space_group": "C2/c", "property": "Mössbauer parameters", "of": {"nucleus": "197Au"}, "method": {"name": "r²SCAN+rVV10", "program": "dft", "known_error": "Those of linear gold(I) were 11 to 38% too small, and those of square-planar gold(III) up to 1.9 mm/s off, most of all where the measured one is near zero."}, "notes": ["Spin–orbit coupling is left out, which can move the gradients at and beside Ce, Au and I. In our tests it moved some heavy elements' by next to nothing, and Bi's in Bi₂Se₃ by over half.", "The remaining notes are on the crystal's structure and ground state.", "r²SCAN leaves the 4f electron of trivalent Ce at the Fermi level, which can make an insulator a metal. A partly filled 4f shell has several states in r²SCAN, and a calculation can end in one that is up to 0.1 eV per atom above the lowest."], "caution": "The crystal's structure or ground state is in some doubt; see the notes after the results.", "structure": {"cell": {"a": 11.589, "b": 10.165, "c": 11.184, "beta": 117.23}, "sites": [["Ce", "4c", 0.25, 0.25, 0], ["Au", "4e", 0, 0.5885, 0.25], ["I", "4e", 0, 0.8536, 0.25], ["I", "8f", 0.1212, 0.1976, 0.1676], ["I", "8f", 0.1691, 0.4616, 0.4692]], "relaxed_in": "r²SCAN+rVV10", "starting_structure": "a calculated one from the Alexandria database"}, "values": {"sites": {"Au": {"isomer_shift_mm_per_s": null, "quadrupole_splitting_mm_per_s": 3.28, "Vzz_1e21_V_per_m2": 29.9, "asymmetry": 0.44, "Vzz_axis": "at 88° to its shortest bond (to I)"}}}, "ground_state": {"method": "r²SCAN+rVV10", "program": "dft", "energy_above_hull_meV_per_atom": 108, "magnetic_order": "none"}, "notes_on_the_results": {"notes": ["The parameters are for atoms at rest. Velocities are for the γ ray of 77.3 keV. The splitting has the sign of eQVzz, for the ground level's tabulated quadrupole moment Q of +547 mb (Stone, IAEA, INDC(NDS)-0833, 2021).", "At Au the isomer shift comes out as −0.59 mm/s.", "By Löwdin's projections in the DFT code, Au's d orbitals hold 9.75 electrons, and dxy + dx²−y² − (dxz + dyz)/2 − dz² is −0.12, with z along the axis of Vzz. These counts move charge from anions to cations, so they compare only between sites with like neighbours, and to about 0.03 electron. A positive imbalance makes Vzz more positive, but uneven p orbitals, which aren't counted, often outweigh it.", "The isomer shift is against a source in Pt, from the density at the nucleus by a straight line that is fitted to the measured shifts of 12 sites. It misses those by nearly a fifth of their range, so the shift isn't given as a value.", "The remaining notes are on the crystal's structure and ground state.", "In our tests on compounds of Rh, Ir, Pd, Pt or Au with oxygen or a halogen, so narrow a gap in r²SCAN+rVV10 was typically 45 to 65% narrower than HSE06's, which may itself be too wide.", "Its Ce comes out tetravalent, with no moment, which is doubtful in a compound without N, O, F or Cl: in our tests Ce was trivalent in all 30 such compounds that had a gap and a measured structure, though most of their formulas ask for that. So the real crystal, if it exists, may have moments on Ce, and then a narrower gap or none, whatever the method's usual error."]}, "run_times": {"this_property": ["r²SCAN+rVV10 single point with electric field gradients (14 atoms, 64 k-points): 86 s on 4 vCPUs (Intel Xeon).", "r²SCAN+rVV10 single point (14 atoms, 64 k-points): 56 s on 16 vCPUs (Intel Xeon).", "Together these used 21 vCPU-minutes."]}}